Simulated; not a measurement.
{"formula": "Hg2CdTe2Se", "space_group": "Cmc2_1", "property": "Seebeck coefficient against doping and temperature", "of": {"carriers": "holes"}, "method": {"name": "Boltzmann equation at a constant relaxation time, on r²SCAN's bands with spin–orbit coupling and without rVV10", "program": "The DFT code and BoltzTraP2 26.3.1", "known_error": "In our tests on six undoped semimetals at 300 K, it had the wrong sign in four, and missed the measured coefficients by 9 to 177 μV/K. In later tests with the DFT code on ScAs and WSi₂, whose bands overlap by over 1 eV, it had the right signs, and missed their small coefficients by up to 7 μV/K. In our tests on 18 doped crystals with gaps under 1 eV in r²SCAN, it missed 76 measured coefficients by 24 μV/K in the median, and nine in ten by under 100."}, "notes": ["BoltzTraP2 interpolated the bands from 97 k-points that symmetry leaves distinct, and misses further points near the edges by about 3 meV.", "The undoped values hang on the gap, and the coefficient above all on the assumption that electrons and holes have the same relaxation time.", "Each mass is that of one parabolic band with as many holes and the same conductivity or Seebeck coefficient. Those are of the holes alone, and count the undoped crystal's own among them.", "The values without an axis are for grains of all orientations side by side.", "While one sign of carrier conducts, the coefficient depends on how the relaxation time changes with energy, and not on its length. The second set of values has scattering in proportion to the density of states, which in doped crystals missed measurements by more, nearly always falling short, and sometimes had the wrong sign.", "The highest power factor is sought among the dopings of 10¹⁷ to 10²¹ per cm³ that give the coefficient the carriers' own sign, and leave the Fermi level within 0.5 eV of the gap.", "Doping only moves the Fermi level in the static crystal's bands, which is crude at 10²¹ per cm³. Phonon drag and polarons are left out, and whether the crystal can be so doped or so heated isn't calculated."], "caution": "Some of these results are doubtful; see the notes after them.", "structure": {"cell": {"a": 13.534, "b": 7.8, "c": 7.412}, "sites": [["Hg", "8b", 0.162, 0.1741, 0], ["Cd", "4a", 0, 0.3512, 0.4734], ["Te", "8b", 0.1625, 0.1696, 0.6183], ["Se", "4a", 0, 0.3384, 0.1166]], "relaxed_in": "r²SCAN+rVV10", "starting_structure": "a calculated one from the Alexandria database"}, "values": {"net_doping_per_cm3": [1e+18, 1e+19, 1e+20, 1e+21], "seebeck_coefficient_microvolt_per_K": {"300 K": [-43, 172, 112, 31], "600 K": [-70, 45, 175, 60], "900 K": [-74, -23, 191, 86]}, "seebeck_coefficient_with_scattering_by_density_of_states_microvolt_per_K": {"300 K": [-82, -171, -11, 7], "600 K": [-43, -85, -163, 14], "900 K": [-37, -55, -141, 1]}, "seebeck_coefficient_by_axis_microvolt_per_K": {"a": {"300 K": [-39, 162, 103, 27], "600 K": [-67, 40, 165, 51], "900 K": [-73, -26, 178, 75]}, "b": {"300 K": [-42, 175, 110, 31], "600 K": [-66, 51, 174, 58], "900 K": [-70, -16, 191, 82]}, "c": {"300 K": [-52, 183, 124, 34], "600 K": [-79, 45, 187, 69], "900 K": [-80, -26, 204, 100]}}, "conductivity_over_relaxation_time_1e18_per_ohm_m_s": {"300 K": [0.35, 0.48, 3.2, 28], "600 K": [1.1, 0.91, 3.2, 27], "900 K": [2.2, 1.8, 3.4, 26]}, "conductivity_over_relaxation_time_by_axis_1e18_per_ohm_m_s": {"a": {"300 K": [0.41, 0.57, 3.5, 26], "600 K": [1.2, 1.0, 3.4, 25], "900 K": [2.3, 1.9, 3.4, 23]}, "b": {"300 K": [0.35, 0.48, 3.3, 28], "600 K": [1.1, 0.91, 3.3, 27], "900 K": [2.1, 1.8, 3.4, 26]}, "c": {"300 K": [0.28, 0.38, 2.9, 30], "600 K": [1.0, 0.81, 3.1, 29], "900 K": [2.1, 1.7, 3.3, 28]}}, "undoped_seebeck_coefficient_microvolt_per_K": {"300 K": -79, "600 K": -79, "900 K": -78}, "undoped_seebeck_coefficient_with_scattering_by_density_of_states_microvolt_per_K": {"300 K": -57, "600 K": -38, "900 K": -35}, "undoped_seebeck_coefficient_by_axis_microvolt_per_K": {"a": {"300 K": -73, "600 K": -75, "900 K": -76}, "b": {"300 K": -75, "600 K": -75, "900 K": -74}, "c": {"300 K": -92, "600 K": -87, "900 K": -84}}, "undoped_conductivity_over_relaxation_time_1e18_per_ohm_m_s": {"300 K": 0.44, "600 K": 1.2, "900 K": 2.2}, "undoped_conductivity_over_relaxation_time_by_axis_1e18_per_ohm_m_s": {"a": {"300 K": 0.52, "600 K": 1.3, "900 K": 2.4}, "b": {"300 K": 0.45, "600 K": 1.2, "900 K": 2.2}, "c": {"300 K": 0.36, "600 K": 1.1, "900 K": 2.2}}, "undoped_carriers_of_each_sign_per_cm3": {"300 K": 6.2e+17, "600 K": 2.7e+18, "900 K": 6.6e+18}, "fermi_level_below_the_valence_band_top_eV": {"300 K": [-0.04, 0.01, 0.1, 0.38], "600 K": [-0.13, -0.06, 0.08, 0.37], "900 K": [-0.19, -0.14, 0.03, 0.35]}, "conductivity_mass_in_electron_masses": {"300 K": [0.62, 0.7, 0.87, 1.0], "600 K": [0.82, 0.83, 0.89, 1.0], "900 K": [0.9, 0.9, 0.93, 1.1]}, "seebeck_mass_in_electron_masses": {"300 K": [0.57, 0.65, 0.89, 1.0], "600 K": [0.82, 0.83, 0.91, 1.0], "900 K": [0.91, 0.91, 0.94, 1.0]}, "highest_power_factor_over_relaxation_time_1e10_W_per_m_K2_s": {"300 K": 4.0, "600 K": 12, "900 K": 21}, "doping_at_that_power_factor_per_cm3": {"300 K": 1e+20, "600 K": 3e+20, "900 K": 5e+20}, "seebeck_coefficient_at_that_power_factor_microvolt_per_K": {"300 K": 102, "600 K": 116, "900 K": 125}, "gap_of_these_bands_eV": 0.0}, "ground_state": {"method": "r²SCAN+rVV10", "program": "dft", "energy_above_hull_meV_per_atom": 36, "magnetic_order": "none"}, "notes_on_the_results": {"notes": ["The undoped crystal's own electrons and holes change the coefficient by 10 μV/K or more up to 10¹⁹ per cm³ at 300 K, up to 10²⁰ at 600 K and up to 10²⁰ at 900 K, and the second set's often at heavier doping and lower temperature too. Those values, of which some even have their sign reversed, hang on the gap, and on giving electrons and holes the same relaxation time. r²SCAN can close a real gap. HSE06 gives these bands a gap of 0.25 eV.", "The bands have next to no gap or overlap, against a gap of 0.08 eV without spin–orbit coupling. A narrow gap or an overlap can change much with the method, and these results with it.", "Within 0.3 eV of their top, the valence bands have maxima at a point near k = (0, 0, 0.04) (2 valleys). Here k is in the reciprocal axes of the conventional cell. Valleys with a barrier of under 15 meV between them count as one.", "If the real crystal has a gap, even HSE06 may leave it too narrow or closed, since the structure was relaxed without one, which can move the bonds that set it.", "The remaining notes are on the crystal's structure and ground state.", "The ground state's bands, in r²SCAN+rVV10, touch or overlap only slightly, and that functional can close a real gap."]}, "run_times": {"this_property": ["r²SCAN single point (12 atoms, 3×3×3 k-mesh): 14 s on 4 vCPUs (AMD EPYC).", "r²SCAN single point (12 atoms, 240 k-points): 23 s on 16 vCPUs (AMD EPYC).", "r²SCAN single point with band energies (12 atoms, 120 k-points, bands at 122 k-points): 32 s on 16 vCPUs (AMD EPYC).", "r²SCAN single point with band energies, 2 runs (12 atoms, 120 k-points, bands at 4 k-points): 39 s each on 4 vCPUs (AMD EPYC).", "r²SCAN+SOC single point with band energies, 4 runs (12 atoms, 128 k-points): from 48 s (bands at 10 k-points) to 1.8 min (bands at 69 k-points) on 16 vCPUs (AMD EPYC), summing to 4.8 min.", "BoltzTraP2, band interpolation and Boltzmann transport (12 atoms, 12 bands, 97 irreducible k-points): 11 s on 4 vCPUs (AMD EPYC).", "BoltzTraP2, band interpolation and search for valleys (12 atoms, 12 bands, 97 irreducible k-points): 7 s on 4 vCPUs (AMD EPYC).", "Together these used 98 vCPU-minutes."]}}